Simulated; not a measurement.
{"formula": "K2Mg3Cl8", "space_group": "C2/m", "property": "effective masses", "method": {"name": "r²SCAN+rVV10 without spin–orbit coupling or phonons, as the bare bands' conductivity masses, averaged over each edge's carriers at 300 K", "program": "The DFT code and BoltzTraP2 26.3.1", "known_error": "We have no test on bands as narrow as its holes', whose masses depend strongly on the functional, and whose real carriers often hop as small polarons, while in our tests the electrons' masses of 12 semiconductors were 8% off HSE06's."}, "notes": ["A carrier's mass is the harmonic mean over directions.", "The distance to the next band is the least at one k-point, among the states within 0.1 eV of the edge.", "Coordinates of k are in the reciprocal axes of the conventional cell.", "The remaining notes are on the crystal's structure and ground state.", "The gap of a halide in r²SCAN+rVV10 is typically 25 to 35% too narrow, by our tests."], "structure": {"cell": {"a": 14.832, "b": 7.453, "c": 6.423, "beta": 107.76}, "sites": [["K", "4i", 0.2633, 0, 0.8323], ["Mg", "2a", 0, 0, 0], ["Mg", "4h", 0, 0.2611, 0.5], ["Cl", "4i", 0.0972, 0, 0.3998], ["Cl", "4i", 0.3939, 0, 0.5506], ["Cl", "8j", 0.0963, 0.2321, 0.8908]], "relaxed_in": "r²SCAN+rVV10", "starting_structure": "a calculated one from the Open Quantum Materials Database"}, "values": {"electron_mass_mₑ": 0.44, "electron_masses_by_direction_mₑ": {"along b": 0.42, "normal to the bc plane": 0.43, "along c": 0.47}, "electron_density_of_states_mass_mₑ": 0.44, "effective_density_of_conduction_states_at_300_K_per_cm3": 7.2e+18, "conduction_bottom_at": "Γ", "distance_to_the_next_conduction_band_eV": 1.72, "hole_mass_mₑ": 6.2, "hole_masses_by_direction_mₑ": {"along b": 2.8, "at 2° from c": 9.3, "at 2° from the normal to the bc plane": 45}, "hole_density_of_states_mass_mₑ": 13, "effective_density_of_valence_states_at_300_K_per_cm3": 1.2e+21, "valence_top_at": "near k = (0.2, 0.5, −0.32)", "distance_to_the_next_valence_band_eV": 0.01}, "ground_state": {"method": "r²SCAN+rVV10", "program": "dft", "energy_above_hull_meV_per_atom": 23, "magnetic_order": "none"}, "run_times": {"this_property": ["r²SCAN+rVV10 single point with band energies, 5 runs (13 atoms, 30 k-points): from 7 s (bands at 48 k-points) to 22 s (bands at 285 k-points) on 16 vCPUs (AMD EPYC), summing to 71 s.", "r²SCAN+rVV10 single point with band energies, 2 runs (13 atoms, 30 k-points): 9 s (bands at 1 k-point) and 10 s (bands at 5 k-points) on 4 vCPUs (AMD EPYC).", "BoltzTraP2, band interpolation and Boltzmann transport (13 atoms, 6 bands, 558 irreducible k-points): 17 s on 4 vCPUs (Intel Xeon).", "Together these used 21 vCPU-minutes."]}}